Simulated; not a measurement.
{"reaction": "[Ge(C₂H₄NO₂)(OH)₅]²⁻ + C₂H₅NO₂ ⇌ [Ge(C₂H₄NO₂)₂(OH)₄]²⁻ + H₂O", "what": "Exchange of hydroxide, oxide or water for C₂H₅NO₂, to give Ge(IV) with 2 × glycinate, at a net charge of −2", "ligand": {"name": "glycinate", "as_a_neutral_molecule": "C₂H₅NO₂", "SMILES_without_its_movable_protons,_and_with_its_donors_numbered": "[NH2:1]CC([O-:2])=[O:3]"}, "about": "An equilibrium in water at 25 °C and infinite dilution, of the sort that decides what wet etches, cleans and polishes dissolve and keep in solution. A complex here has one central atom, and is given in its lowest form found, with whatever number of bound waters that has. Ions and ligands are crossed to fill series, so many of these species would really precipitate, polymerise or react further, or form too slowly to be seen, and none of that is considered.", "series": ["Exchange of hydroxide, oxide or water for C₂H₅NO₂, to give M(IV) with 2 × glycinate, at a net charge of −2", "Exchange of hydroxide, oxide or water for L, with a charge of 0, to give Ge(IV) with 2 × L, at a net charge of −2", "Exchange of hydroxide, oxide or water for C₂H₅NO₂, to give Ge(IV) with n × glycinate, at a net charge of −2", "Exchange of hydroxide, oxide or water for C₂H₅NO₂, to give Ge(IV) with 2 × glycinate, at a net charge of q"], "method": {"solvent": "There are two models of the water, both inside a continuum. The fuller one gives each solute 12 explicit outer waters, beyond any that are bound to its centre. The other has no outer waters. The continuum has no hydrogen bonds, and hydrates small or highly charged ions too weakly, so without outer waters a reaction that neutralises charge is often too favourable by many powers of ten.", "structures": "The learned potential OrbMol-v2, with a cheap continuum and corrections from DFT, searched the number of bound waters, the donors, the protons' places, the shape and the conformation. The lowest forms were then relaxed in B3LYP-D4 by PySCF, in C-PCM water with SMD's radii, with def2-SVP on H to F, def2-TZVP on heavier atoms (less the main groups' f functions), and diffuse functions on N, chalcogens and halogens. They were ranked by their free energy in ωB97M-V, the main method, less 8 kJ/mol for each bound water, which is our estimate of its gain from outer waters. The lowest was given outer waters, as were any close second and any likely form with one or two more bound waters, which may last only among outer ones. The lowest of those was then taken, by that method and the potential's vibrations, or by DFT's own where those were in doubt. It's used in every method. The model with no outer waters uses the form from which that cluster was begun, which needn't be its own lowest. Except under its clusters, a species is described below as it is with no outer waters.", "outer_waters": "The learned potential searched about 250 arrangements of the outer waters on that form, and B3LYP-D4 relaxed the whole of the likeliest cluster in which the solute keeps its protons and ligands. Its vibrations are from one-sided differences of DFT's forces, less the potential's estimate of their anharmonic error. A solute X has the chemical potential of X(H₂O)₁₂, less that of (H₂O)₁₂ at a twelfth of the liquid's concentration. One minimum so stands for the liquid's many arrangements. Bound waters may come off as it relaxes, which leaves more than 12 outer ones, and those further ones are subtracted at water's own chemical potential. The solute's conformation isn't searched again among the waters, so it may keep an inner hydrogen bond that they would really open. A free ligand, or an ion with only water's ligands, usually has the mean of two or three independent searches. Any CCSD(T) value with outer waters is ωB97M-V's, plus what CCSD(T) changes in the reaction without them, in which each proton is for this counted as H₃O⁺ less H₂O. There is none if a species has another form among the waters.", "free_energies": "All methods share the terms for nuclear motion: a rigid rotor with B3LYP-D4's unscaled harmonic vibrations, from differences of its forces, with Grimme's free-rotor entropy for modes under about 100 cm⁻¹. Small imaginary wavenumbers, which waters' nearly free turns often give, count as real. The terms include the spin's multiplicity and the symmetry number, which for a complex and its clusters is that of its donors on the nearest ideal polyhedron, halved if it's chiral and its ligand isn't. A linear complex has the whole molecule's, if that is larger. Other forms, conformers and orbital degeneracy aren't counted. Solutes are at 1 mol/L, and water is the pure liquid.", "energies": "Final energies are single points by PySCF, in the def2-TZVPD basis with density fitting, in SMD's continuum of water at 25 °C, with SMD18's radii for Br and I and at least 2 Å for each metal. Elements past Kr have def2's scalar-relativistic core potentials, and there is no other relativity, no spin–orbit coupling and no counterpoise correction. The second continuum is C-PCM, with 1.2 times the van der Waals radii (1.32 Å for H, and at least 2.4 Å for metals) and no surface tensions. The values in a vacuum are on the same structures. There most ions with two or more negative charges don't bind their last electrons, which only the basis holds in.", "water": "With outer waters, a water molecule's chemical potential is the step from (H₂O)₁₂ to (H₂O)₁₃, by the means of about 16 searches of each. Without them, it's that of one molecule in the continuum, at 55.34 mol/L.", "properties": "Charges, spins and Wiberg's bond orders are of ωB97M-V's orbitals in SMD, in intrinsic atomic orbitals that are built on the free atoms' Hartree–Fock orbitals. The frontier levels are that calculation's too, where the lowest empty one is often a diffuse state, and the dipole is about the centre of mass.", "tests": "Of 464 species that were searched again with twice the starts, 13 came out over 14 kJ/mol lower with outer waters, which is 2.5 powers of ten in a constant, and 13 as much higher. The largest fall was 25 kJ/mol. Of 925 searches of outer waters on ions that had several, 1 ended over 25 kJ/mol above their middle one, or the lower of two. Such a stray is left out, but wouldn't be noticed in a complex with a ligand, which nearly always has only one. In 189 reactions with no outer waters, ωB97M-V/def2-QZVPPD was 2.9 kJ/mol from the main method on average (4.2% of their free energies' mean size). In 189 reactions with no outer waters, ωB97M-V by Psi4 was 0.9 kJ/mol from the main method on average (1.3% of their free energies' mean size).", "runs": "The runs below include those on rival forms, whose warnings needn't apply to the forms that are used."}, "results": [{"model": "with 12 outer waters", "equation": "[Ge(C₂H₄NO₂)(OH)₅]²⁻ + C₂H₅NO₂ ⇌ [Ge(C₂H₄NO₂)₂(OH)₄]²⁻ + H₂O", "known_error": "We found too few measured constants of this sort to check it. As a rough guide, this is the check of our binding constants. Against 553 binding constants that were measured, or follow from measured constants, ωB97M-V's values with 12 outer waters were 2.5 powers of ten off on average (50% of their mean size), with a mean error of +1.8.", "scatter": "Independent searches of one solute's outer waters scatter by about 6 kJ/mol, which here is a standard deviation of about 1.5 in the value.", "log₁₀ K of exchange": {"ωB97M-V": -2.0, "PBE0-D3(BJ)": -2.0, "r²SCAN-D4": -3.8}, "agreement": "The 3 methods agree in sign, and span 1.8, or 90% of ωB97M-V's value. They share the structures and the model of the water, whose errors aren't in that spread."}, {"model": "with no outer waters", "equation": "[Ge(C₂H₄NO₂)(OH)₅]²⁻ + C₂H₅NO₂ ⇌ [Ge(C₂H₄NO₂)₂(OH)₄]²⁻ + H₂O", "known_error": "We found too few measured constants of this sort to check it. As a rough guide, this is the check of our binding constants. Against 553 binding constants that were measured, or follow from measured constants, ωB97M-V's values with no outer waters were 9.3 powers of ten off on average (185% of their mean size), with a mean error of +9.3.", "log₁₀ K of exchange": {"ωB97M-V": 1.8, "PBE0-D3(BJ)": 2.3, "r²SCAN-D4": 1.1, "LC-ωPBE-D3(BJ)": 2.3}, "agreement": "The 4 methods agree in sign, and span 1.2, or 67% of ωB97M-V's value. They share the structures and the model of the water, whose errors aren't in that spread.", "in_another_continuum": {"ωB97M-V in C-PCM": 5.0}}], "free_energy's_parts_kJ_per_mol": {"ωB97M-V energy in a vacuum": -237.6, "ωB97M-V SMD solvation": 210.9, "B3LYP-D4 nuclear motion, with spin and symmetry": 16.3, "total with no outer waters": -10.4, "ωB97M-V change to the model with outer waters": 22.0, "total with 12 outer waters": 11.7}, "species": [{"species": "[Ge(C₂H₄NO₂)(OH)₅]²⁻", "spin": "singlet", "coordination_number": 6, "shape": "octahedral", "opposite_each_other": ["OH and OH", "OH and OH", "OH and amine N of C₂H₄NO₂"], "bonds_to_the_centre": [{"donor": "amine N of C₂H₄NO₂", "B3LYP-D4_lengths_Å": [2.196], "ωB97M-V_bond_orders": [0.35]}, {"donor": "OH", "B3LYP-D4_lengths_Å": [1.886, 1.892, 1.893, 1.901, 1.905], "ωB97M-V_bond_orders": [0.59, 0.58, 0.58, 0.57, 0.56]}], "ωB97M-V_charges_e": {"Ge": 1.64, "C₂H₄NO₂": -0.7, "OH, on average": -0.59}, "most_positive_proton": {"on": "O", "ωB97M-V_charge_e": 0.377, "B3LYP-D4_bond_length_Å": 0.968}, "ωB97M-V_levels_eV": {"highest filled": -9.672, "lowest empty": 0.864}, "ωB97M-V_dipole_D": 10.18, "ωB97M-V_SMD_solvation_energy_kJ_per_mol": -873.2, "B3LYP-D4_zero_point_energy_kJ_per_mol": 359.8, "symmetry_number": 4, "searched": {"relaxations by the learned potential": 352, "constitutions ranked by DFT": 24, "forms that DFT began to relax": 11}, "its_clusters_with_outer_waters": [{"hydrogen_bonds_given_to_the_outer_waters": 4, "hydrogen_bonds_taken_from_them": 11, "ωB97M-V_charge_on_them_e": -0.79, "B3LYP-D4_bonds_to_the_centre_Å": {"amine N of C₂H₄NO₂": [2.119], "OH": [1.892, 1.894, 1.904, 1.908, 1.909]}, "ωB97M-V_chemical_potential_less_that_with_no_outer_waters_kJ_per_mol": -39.2}]}, {"species": "C₂H₅NO₂", "spin": "singlet", "the_ligands'_movable_protons_are_on": {"amine N": 1}, "most_positive_proton": {"on": "N", "ωB97M-V_charge_e": 0.39, "B3LYP-D4_bond_length_Å": 1.029}, "ωB97M-V_most_negative_donor's_charge_e": -0.76, "ωB97M-V_levels_eV": {"highest filled": -9.966, "lowest empty": 1.012}, "ωB97M-V_dipole_D": 15.44, "ωB97M-V_SMD_solvation_energy_kJ_per_mol": -195.6, "B3LYP-D4_zero_point_energy_kJ_per_mol": 213.5, "symmetry_number": 1, "searched": {"relaxations by the learned potential": 264, "constitutions ranked by DFT": 4, "forms that DFT began to relax": 11}, "its_clusters_with_outer_waters": [{"hydrogen_bonds_given_to_the_outer_waters": 3, "hydrogen_bonds_taken_from_them": 3, "ωB97M-V_charge_on_them_e": -0.06, "ωB97M-V_chemical_potential_less_that_with_no_outer_waters_kJ_per_mol": -8.4}, {"hydrogen_bonds_given_to_the_outer_waters": 2, "hydrogen_bonds_taken_from_them": 3, "ωB97M-V_charge_on_them_e": -0.11, "ωB97M-V_chemical_potential_less_that_with_no_outer_waters_kJ_per_mol": -5.4}, {"hydrogen_bonds_given_to_the_outer_waters": 3, "hydrogen_bonds_taken_from_them": 5, "ωB97M-V_charge_on_them_e": -0.12, "ωB97M-V_chemical_potential_less_that_with_no_outer_waters_kJ_per_mol": -6.4}]}, {"species": "[Ge(C₂H₄NO₂)₂(OH)₄]²⁻", "spin": "singlet", "coordination_number": 6, "shape": "octahedral", "opposite_each_other": ["OH and OH", "OH and amine N of C₂H₄NO₂", "OH and amine N of C₂H₄NO₂"], "bonds_to_the_centre": [{"donor": "amine N of C₂H₄NO₂", "B3LYP-D4_lengths_Å": [2.072, 2.148], "ωB97M-V_bond_orders": [0.45, 0.39]}, {"donor": "OH", "B3LYP-D4_lengths_Å": [1.872, 1.875, 1.888, 1.896], "ωB97M-V_bond_orders": [0.61, 0.61, 0.6, 0.58]}], "ωB97M-V_charges_e": {"Ge": 1.62, "C₂H₄NO₂, on average": -0.69, "OH, on average": -0.56}, "most_positive_proton": {"on": "O", "ωB97M-V_charge_e": 0.382, "B3LYP-D4_bond_length_Å": 0.967}, "ωB97M-V_levels_eV": {"highest filled": -9.497, "lowest empty": 0.812}, "ωB97M-V_dipole_D": 22.31, "ωB97M-V_SMD_solvation_energy_kJ_per_mol": -827.1, "B3LYP-D4_zero_point_energy_kJ_per_mol": 511.0, "symmetry_number": 2, "searched": {"relaxations by the learned potential": 264, "constitutions ranked by DFT": 18, "forms that DFT began to relax": 9}, "B3LYP-D4_harmonic_wavenumbers_cm⁻¹": "31 34 56 67 77 110 128 156 161 168 198 212 213 230 236 247 268 270 285 288 294 299 312 380 435 477 514 520 554 563 573 584 592 614 705 728 736 860 866 873 882 906 917 974 980 1081 1093 1159 1167 1190 1252 1315 1332 1364 1393 1410 1422 1442 1461 1555 1580 1588 1613 3049 3090 3142 3149 3254 3472 3509 3539 3805 3806 3809 3818", "B3LYP-D4_atoms_Å": "Ge 0.000 0.000 0.000; N -1.614 -0.729 -1.214; C -1.746 -2.168 -1.503; C -2.300 -2.974 -0.324; O -2.874 -2.345 0.610; O -2.182 -4.224 -0.398; H -1.472 -0.225 -2.093; H -2.502 -0.380 -0.842; H -0.770 -2.571 -1.799; H -2.438 -2.320 -2.348; N -1.336 -0.113 1.580; C -0.832 -0.319 2.946; C -1.927 -0.322 4.026; O -3.104 -0.025 3.693; O -1.541 -0.614 5.192; H -1.981 -0.885 1.335; H -1.898 0.741 1.556; H -0.114 0.475 3.193; H -0.289 -1.272 2.986; O 1.405 0.707 1.021; O 0.480 -1.748 0.467; O -0.779 1.701 -0.303; O 0.942 -0.012 -1.636; H 1.320 1.672 1.024; H 0.982 -2.133 -0.264; H -0.399 2.065 -1.116; H 1.863 0.228 -1.455", "its_clusters_with_outer_waters": [{"hydrogen_bonds_given_to_the_outer_waters": 2, "hydrogen_bonds_taken_from_them": 10, "ωB97M-V_charge_on_them_e": -0.71, "B3LYP-D4_bonds_to_the_centre_Å": {"amine N of C₂H₄NO₂": [2.072, 2.137], "OH": [1.845, 1.885, 1.888, 1.922]}, "ωB97M-V_chemical_potential_less_that_with_no_outer_waters_kJ_per_mol": -32.9}], "the_first_cluster's_B3LYP-D4_atoms_Å": "Ge 0.000 0.000 0.000; N -1.557 -0.686 -1.293; C -1.763 -2.129 -1.506; C -2.409 -2.822 -0.311; O -3.048 -2.120 0.516; O -2.296 -4.081 -0.259; H -1.319 -0.255 -2.190; H -2.443 -0.253 -1.015; H -0.806 -2.607 -1.737; H -2.432 -2.291 -2.367; N -1.417 0.001 1.512; C -0.993 -0.272 2.892; C -2.118 -0.146 3.923; O -3.220 0.352 3.587; O -1.836 -0.553 5.091; H -2.122 -0.701 1.233; H -1.895 0.903 1.480; H -0.196 0.429 3.176; H -0.572 -1.284 2.945; O 1.336 0.731 1.110; O 0.417 -1.722 0.516; O -0.713 1.740 -0.399; O 1.051 0.036 -1.568; H 1.206 1.688 1.186; H 0.881 -2.225 -0.183; H -0.240 2.096 -1.167; H 1.991 0.101 -1.318; O 1.713 -3.449 -1.391; H 1.547 -2.938 -2.214; H 1.044 -4.172 -1.411; O -3.754 -0.326 7.000; H -4.582 -0.119 6.542; H -3.081 -0.395 6.273; O 0.526 -1.776 5.678; H 0.495 -1.909 6.636; H -0.330 -1.326 5.458; O -3.431 1.985 -0.530; H -2.444 1.932 -0.565; H -3.609 2.210 0.413; O -3.091 -5.676 1.790; H -3.934 -6.082 1.537; H -2.847 -5.095 1.023; O -0.247 -5.429 -1.384; H -1.029 -4.927 -1.032; H -0.491 -5.671 -2.290; O -0.912 3.455 1.693; H -0.782 2.888 0.888; H -0.778 4.365 1.390; O -3.568 2.708 2.172; H -2.650 3.055 2.093; H -3.471 1.875 2.687; O 1.064 -1.756 -3.530; H 1.789 -1.504 -4.120; H 1.034 -1.040 -2.831; O 3.651 0.218 -0.156; H 2.872 0.464 0.414; H 4.118 1.052 -0.316; O -3.426 -3.155 3.063; H -3.366 -4.105 2.835; H -3.311 -2.729 2.182; O -4.291 3.989 -2.176; H -3.963 3.284 -1.560; H -3.833 4.794 -1.893"}], "run_times": ["a search by a learned potential (OrbMol-v2, with a cheap continuum), with single points and forces by B3LYP-D4 in C-PCM water in PySCF, 2 runs (23 atoms): 443 to 482 s each on 8 vCPUs (AMD EPYC).", "relaxation of the likeliest forms by B3LYP-D4 in C-PCM water, in PySCF, 2 runs (20 atoms): 229 to 634 s each on 8 vCPUs (AMD EPYC, Intel Xeon).", "a search by a learned potential (OrbMol-v2, with a cheap continuum), with single points by B3LYP-D4 in C-PCM water in PySCF, 3 runs (3 to 10 atoms): 18 to 89 s each on 8 vCPUs (AMD EPYC, Intel Xeon).", "relaxation of the likeliest forms by B3LYP-D4 in C-PCM water, in PySCF, 3 runs (3 to 10 atoms): 17 to 198 s each on 4 vCPUs (AMD EPYC).", "vibrations by B3LYP-D4 in C-PCM water, in PySCF, 2 runs (3 to 10 atoms): 5 to 87 s each on 4 vCPUs (AMD EPYC).", "def2-TZVPD single points in PySCF, in four functionals in SMD water, and in ωB97M-V also in C-PCM and a vacuum, 6 runs (3 to 20 atoms): 11 to 739 s each on 4 vCPUs (AMD EPYC, Intel Xeon).", "vibrations by B3LYP-D4 in C-PCM water, in PySCF, 2 runs (20 to 27 atoms): 407 to 1,165 s each on 16 vCPUs (AMD EPYC).", "a search of outer waters by a learned potential (OrbMol-v2, with a cheap continuum), 5 runs (46 to 63 atoms): 730 to 1,463 s each on 32 vCPUs (AMD EPYC).", "relaxation with outer waters by B3LYP-D4 in C-PCM water, in PySCF, 4 runs (46 to 56 atoms): 357 to 1,554 s each on 16 vCPUs (AMD EPYC).", "vibrations with outer waters by B3LYP-D4 in C-PCM water, in PySCF, 10 runs (46 to 63 atoms): 1,447 to 3,577 s each on 32 vCPUs (AMD EPYC, Intel Xeon).", "def2-TZVPD single points in PySCF, in three functionals in SMD water, 2 runs (56 to 63 atoms): 692 to 1,303 s each on 32 vCPUs (AMD EPYC).", "def2-TZVPD single points in PySCF, in three functionals in SMD water, 3 runs (46 atoms): 569 to 579 s each on 16 vCPUs (AMD EPYC).", "a search by a learned potential (OrbMol-v2, with a cheap continuum), with single points and forces by B3LYP-D4 in C-PCM water in PySCF (27 atoms): 667 s on 16 vCPUs (AMD EPYC).", "relaxation of the likeliest forms by B3LYP-D4 in C-PCM water, in PySCF (27 atoms): 1,273 s on 16 vCPUs (Intel Xeon).", "def2-TZVPD single points in PySCF, in four functionals in SMD water, and in ωB97M-V also in C-PCM and a vacuum, 4 runs (27 atoms): 690 to 860 s each on 8 vCPUs (AMD EPYC, Intel Xeon).", "relaxation with outer waters by B3LYP-D4 in C-PCM water, in PySCF (63 atoms): 1,010 s on 32 vCPUs (AMD EPYC)."]}